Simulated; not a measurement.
{"film": "amorphous SiOₓ with x = 1.75", "guest": "Sc", "charge": "+1", "method": "Plane-wave PAW DFT in our DFT code, at Γ, in fixed periodic cells with one added atom of the guest. Many starts were proposed by a learned potential, and r²SCAN found every structure here, with a cutoff of 330 eV, coarse grids and a held total spin. Energies are single points at those structures, with a free spin and the program's search for lower electronic states, in r²SCAN, r²SCAN+rVV10 and PBEsol at 570 eV, and in HSE06 and DD-PBE0 at 510 eV. (The cutoffs are smooth, and the program's warnings quote their upper ends, 10% higher.) Another method may prefer another site, spin or path than r²SCAN's. DD-PBE0 is PBE0 with 1/ε∞ of exact exchange, here 0.43. A full shell with a wide gap was tested for a magnetic state only in r²SCAN. There is no spin–orbit coupling, and no thermal or zero-point term. A cell's highest filled and lowest empty Kohn–Sham levels are given where they lie at the guest, shifted for its images, which can put them outside the gap.", "cells": "The film is modelled by 5 periodic cells, with no surface, which were chosen from 12 for a low energy and a wide gap. Each was built from chosen groups, with no dangling bond, by Wooten, Winer and Weaire's bond switching on our own rough springs, at a chosen 2.2 g/cm³, so its chemistry is assumed, and a deposited film has more defects. The learned potential PET-MAD-S 1.6 then relaxed each, with or without a brief anneal, and kept whichever of 30 or more local disturbances lowered it, and r²SCAN+rVV10 relaxed it to zero stress. This record uses 2 of them.", "check_against_measurements": "This film and charge haven't been checked. In the method's main check, which it missed, singly charged ions' barriers in SiO₂ and As₂Se₃ were about a quarter too low. Six looser comparisons were from 56% too low to 31% too high, and four disputed or doubtful measurements were missed by factors of 2 to 9.", "known_errors": "Cells' barriers scatter by a median 21% of their mean. A missed chain leaves a barrier too high, and a missed site too low. Searched twice as hard from another seed, 11 barriers under 2.8 eV moved by a mean of 7% (37% at worst). Higher ones are usually too high: 11 moved by a mean of 12% (39% at worst), mostly downwards. The RPA, at r²SCAN's structures, differed from 113 full shells' barriers by a mean of 4%, and VASP's r²SCAN from 14 barriers by 1%. In cells four times as large, 9 barriers at charge +1 moved by a mean of 1.4%, and 3 other saddles weren't found again. Real films have rarer and deeper traps, and other defects, than a few small cells do.", "film_alone": {"atoms_in_a_cell": {"Si": 40, "O": 70}, "density_g_per_cm3": 2.28, "r²SCAN_permittivity_at_Γ_as_a_median_of_three_cells": {"static": 4.16, "optical": 2.35}, "gap_at_Γ_eV": {"r²SCAN": 4.88, "r²SCAN+rVV10": 4.83, "PBEsol": 4.38, "HSE06": 5.78, "DD-PBE0": 8.06}}, "definitions": "A cell's barrier is the highest top on the lowest chain of hops found that takes the guest from its lowest site to a site at least 10 Å away, and counts from the lowest site. The search, in r²SCAN, pulled the guest from the low sites in many directions, ran elastic bands between some of them, converged the saddles that mattered, and relaxed to both sides of each. The other methods were run only at the first site and r²SCAN's one or two highest tops, so they can miss their own highest. It's that atom's own barrier, with no field and no other defect. The charge is the whole cell's, and the barrier has no correction for its images. The film's strain energy is that of its atoms as they stand, with the guest taken away, over the untouched film. Its lasting change compares the last site with the first, each emptied and relaxed. Two of the film's atoms count as bonded up to 0.33 Å over their covalent radii's sum, unless both are Si, Ge, B or P and they share two or more N, O or C neighbours. A bond is listed as broken or made only if their distance also changes by over 0.5 Å, and a metal's contacts with metals, Si or Ge aren't listed.", "this_charge's_mean_energy_over_the_stablest_at_mid-gap_eV": {"r²SCAN": 0.0, "HSE06": 0.0}, "mean_barrier_eV": {"r²SCAN": 2.68, "r²SCAN+rVV10": 2.69, "PBEsol": 2.52, "HSE06": 2.79, "DD-PBE0": 2.83}, "methods_spread_percent_of_r²SCAN's": 12, "methods_agree_on_the_cells'_order": false, "rates": {"about": "log₁₀ of the rate a second of such a move, from each method's mean barrier, with an assumed prefactor of 10¹³ a second, no field, and the film and the charge unchanged. An error of 0.2 eV is 1.5 powers of ten at 400 °C.", "100 °C": {"r²SCAN": -23.2, "r²SCAN+rVV10": -23.3, "PBEsol": -21.0, "HSE06": -24.7, "DD-PBE0": -25.2, "r²SCAN's_slowest_and_fastest_cells": [-23.5, -23.0]}, "400 °C": {"r²SCAN": -7.1, "r²SCAN+rVV10": -7.1, "PBEsol": -5.9, "HSE06": -7.9, "DD-PBE0": -8.2, "r²SCAN's_slowest_and_fastest_cells": [-7.2, -7.0]}}, "by_cell": {"cell 1": {"search": "15 paths that a learned potential proposed, 724 pulls (71 of them drawing together atoms of the film that had lost a bond) and 59 bands met 313 sites and 91 converged saddles, in 32,467 force calls, of which the last 8,031 gained little or nothing.", "barrier_eV": {"r²SCAN": 2.7, "r²SCAN+rVV10": 2.72, "PBEsol": 2.61, "HSE06": 2.72, "DD-PBE0": 2.74}, "r²SCAN": {"lowest_site": {"film's_bonds_changed": {"broken": {"Si–O": 1}}, "neighbours_Å": "O 1.85, O 2.17, O 2.19, O 2.31, O 2.42, O 2.63, O 2.67", "cell's_moment_μB": 0, "highest_filled_level": {"over_the_film's_valence_edge_eV": -0.23, "share_on_the_guest": 0.01}, "lowest_empty_level": {"over_the_film's_valence_edge_eV": 2.64, "share_on_the_guest": 0.81}, "film's_strain_energy_eV": 8.74, "atoms_within_3.6_Å_of_the_guest_xyz": "O -0.89 0.58 1.51; O 2.13 0.23 0.32; O 0.74 -1.57 1.34; O 1.27 -1.65 -1.00; O 0.25 2.38 -0.32; O -2.02 -1.60 -0.50; O -2.06 1.46 -0.88; Si 2.30 -1.57 0.46; Si -1.25 2.88 -0.82; Si -1.07 0.43 3.11; Si 0.59 -3.03 -1.58; Si 0.29 -2.17 2.81; Si 3.35 1.23 -0.23"}, "highest_top": {"distance_from_the_lowest_site_Å": 6.3, "film's_bonds_changed_since_then": {"broken": {"Si–O": 1}, "made": {"Si–O": 1}}, "neighbours_Å": "O 1.97, O 2.15, O 2.21, O 2.32, Si 2.45", "cell's_moment_μB": 0, "highest_filled_level": {"over_the_film's_valence_edge_eV": 1.0, "share_on_the_guest": 0.23}, "lowest_empty_level": {"over_the_film's_valence_edge_eV": 2.57, "share_on_the_guest": 0.54}, "film's_strain_energy_eV": 6.23, "atoms_within_3.6_Å_of_the_guest_xyz": "O 0.80 -0.57 1.70; O 0.07 -1.29 -1.72; O 1.57 1.55 -0.10; O -1.40 1.27 -1.35; Si 0.61 -2.37 -0.09; O -0.96 1.87 2.31; Si 2.33 -0.38 2.14; Si 2.41 1.76 1.40; O 0.74 2.06 -2.56; Si -0.78 1.56 -2.93; Si 1.70 2.62 -1.38; Si -2.52 2.28 -0.61; O -0.10 -3.40 0.98; Si -0.56 -1.41 -3.22"}, "hops": [{"top_eV": 2.63, "top_is": "the highest point of a pull or a band, as no saddle converged", "neighbours_at_the_top_Å": "O 2.10, O 2.21, O 2.28, O 2.38, O 2.55", "next_site_eV": 1.64, "neighbours_there_Å": "O 1.91, O 2.41, O 2.44, O 2.50, Si 2.53, O 2.76", "guest_moves_Å": 1.7, "film's_largest_move_Å": 2.2, "lesser_sites_passed": 2}, {"top_eV": 2.22, "neighbours_at_the_top_Å": "O 2.31, O 2.31, O 2.33, O 2.72", "next_site_eV": 1.4, "neighbours_there_Å": "O 1.87, O 2.14, O 2.17, O 2.28", "guest_moves_Å": 5.8, "film's_largest_move_Å": 1.2, "lesser_sites_passed": 7}, {"top_eV": 2.7, "top_is": "the highest point of a pull or a band, as no saddle converged", "neighbours_at_the_top_Å": "O 1.97, O 2.15, O 2.21, O 2.32, Si 2.45", "next_site_eV": 1.6, "neighbours_there_Å": "O 1.89, O 2.14, O 2.27, O 2.59, Si 2.70", "guest_moves_Å": 0.8, "film's_largest_move_Å": 1.9}, {"top_eV": 2.62, "neighbours_at_the_top_Å": "O 1.95, O 2.16, O 2.31, O 2.38", "next_site_eV": 1.18, "neighbours_there_Å": "O 1.88, O 2.19, O 2.20, O 2.30, O 2.36, Si 2.54", "guest_moves_Å": 3.5, "film's_largest_move_Å": 1.7, "lesser_sites_passed": 3}, {"top_eV": 2.57, "neighbours_at_the_top_Å": "O 2.22, O 2.33, O 2.44, O 2.61, O 2.62, O 2.84", "next_site_eV": 1.24, "neighbours_there_Å": "O 1.88, O 2.23, O 2.31, O 2.39, O 2.61, Si 2.68", "guest_moves_Å": 4.6, "film's_largest_move_Å": 1.1, "lesser_sites_passed": 2}, {"top_eV": 2.4, "neighbours_at_the_top_Å": "O 2.12, O 2.19, O 2.21, O 2.43", "next_site_eV": 1.28, "neighbours_there_Å": "O 1.87, O 2.24, O 2.28, O 2.49, Si 2.60, O 2.62, O 2.72", "guest_moves_Å": 2.7, "film's_largest_move_Å": 1.1, "lesser_sites_passed": 1}], "film's_bonds_changed_at_the_end": {"broken": {"Si–O": 1}, "made": {"Si–O": 1}}, "lasting_change_in_the_film_eV": 0.0}}, "cell 2": {"search": "11 paths that a learned potential proposed, 211 pulls (21 of them drawing together atoms of the film that had lost a bond) and 17 bands met 148 sites and 41 converged saddles, in 10,917 force calls, of which the last 3,818 gained little or nothing.", "barrier_eV": {"r²SCAN": 2.67, "r²SCAN+rVV10": 2.66, "PBEsol": 2.44, "HSE06": 2.85, "DD-PBE0": 2.92}, "r²SCAN": {"lowest_site": {"film's_bonds_changed": {"broken": {"Si–O": 1}}, "neighbours_Å": "O 1.85, O 2.03, O 2.14, O 2.30, O 2.32, O 2.48", "cell's_moment_μB": 0, "highest_filled_level": {"over_the_film's_valence_edge_eV": 0.13, "share_on_the_guest": 0.01}, "lowest_empty_level": {"over_the_film's_valence_edge_eV": 3.07, "share_on_the_guest": 0.76}, "film's_strain_energy_eV": 9.23, "atoms_within_3.6_Å_of_the_guest_xyz": "O -0.24 1.35 -1.24; O 1.06 0.63 1.61; O -1.43 0.87 1.34; O 0.67 -1.97 -0.98; O -2.14 -0.86 -0.21; O 2.18 0.07 -1.19; Si -2.86 0.34 0.74; Si 2.13 -1.51 -1.63; Si -0.38 1.52 2.69; Si 2.48 0.14 2.29; Si -0.89 2.61 -2.02; Si -2.66 -2.18 -1.06"}, "highest_top": {"distance_from_the_lowest_site_Å": 2.1, "film's_bonds_changed_since_then": {"made": {"Si–O": 1}}, "neighbours_Å": "O 2.18, O 2.30, O 2.33, O 2.36, O 2.37, O 2.45, O 2.85", "cell's_moment_μB": 0.0, "guest's_Hirshfeld_moment_μB": 0.4, "lowest_empty_level": {"over_the_film's_valence_edge_eV": 3.15, "share_on_the_guest": 0.74}, "film's_strain_energy_eV": 3.67, "atoms_within_3.6_Å_of_the_guest_xyz": "O -0.95 1.80 -0.76; O 1.25 -1.77 0.76; O -1.69 -1.52 -0.53; O 0.48 1.88 1.35; O 0.93 0.94 -1.97; O -1.58 -0.59 1.77; Si -1.35 -1.05 -2.16; Si -0.77 1.08 -2.41; O 2.77 0.32 0.61; Si -0.18 2.90 0.18; Si -1.98 -1.98 0.99; Si 2.78 -1.28 0.33; O -0.16 -2.10 -2.51; O 2.77 -1.51 -1.25; Si 0.63 -3.34 0.75; O -0.88 -3.12 1.33; Si 0.55 1.86 3.03"}, "hops": [{"top_eV": 2.67, "neighbours_at_the_top_Å": "O 2.18, O 2.30, O 2.33, O 2.36, O 2.37, O 2.45, O 2.85", "next_site_eV": 1.91, "neighbours_there_Å": "O 1.81, O 2.19, O 2.21, O 2.21, O 2.30, O 2.45, O 2.62", "guest_moves_Å": 1.8, "film's_largest_move_Å": 1.6, "lesser_sites_passed": 4}, {"top_eV": 2.64, "neighbours_at_the_top_Å": "O 1.98, O 2.02, O 2.27, O 2.32, O 2.40, O 2.63, O 2.81", "next_site_eV": 1.75, "neighbours_there_Å": "O 1.86, O 2.10, O 2.26, O 2.41, Si 2.58, O 2.72, O 2.80", "guest_moves_Å": 1.0, "film's_largest_move_Å": 1.4}, {"top_eV": 2.66, "neighbours_at_the_top_Å": "O 1.84, O 2.06, O 2.15, O 2.55", "next_site_eV": 0.89, "neighbours_there_Å": "O 1.85, O 2.07, O 2.17, O 2.27, O 2.49", "guest_moves_Å": 2.9, "film's_largest_move_Å": 0.6}, {"top_eV": 2.59, "neighbours_at_the_top_Å": "O 1.88, O 2.13, O 2.17, O 2.34", "next_site_eV": 1.08, "neighbours_there_Å": "O 1.92, O 2.21, O 2.34, O 2.38, O 2.41, Si 2.70, O 2.75", "guest_moves_Å": 2.2, "film's_largest_move_Å": 1.7, "lesser_sites_passed": 1}, {"top_eV": 1.94, "neighbours_at_the_top_Å": "O 2.19, O 2.25, O 2.32, O 2.38, O 2.39, O 2.49", "next_site_eV": 0.53, "neighbours_there_Å": "O 1.87, O 2.27, O 2.38, O 2.52, O 2.55, Si 2.77", "guest_moves_Å": 2.2, "film's_largest_move_Å": 1.3, "lesser_sites_passed": 1}, {"top_eV": 1.85, "neighbours_at_the_top_Å": "O 2.09, O 2.13, O 2.34", "next_site_eV": 1.6, "neighbours_there_Å": "O 2.34, O 2.39, O 2.43, O 2.49", "guest_moves_Å": 5.1, "film's_largest_move_Å": 1.0, "lesser_sites_passed": 3}], "film's_bonds_changed_at_the_end": {"made": {"Si–O": 1}}, "lasting_change_in_the_film_eV": 0.0}}}, "doubts": ["Some of these results are doubtful; see the notes after them."], "notes_on_the_results": {"doubts": ["The highest top in cell 1 is the highest point of a pull or a band, as no saddle converged, so it's rough.", "At the highest top in cell 2, in HSE06, an electron lies in the film, away from the guest.", "At the highest top in cell 2, the state in r²SCAN, r²SCAN+rVV10, HSE06 and DD-PBE0 has opposite spins on different atoms, but the structure was found without spin.", "In the single step over the highest top in cell 2, one of the film's atoms moves 2.1 Å, and the guest only 0.3 Å. That may be what frees the guest, or a lower chain may avoid it."]}, "run_times": ["further relaxations at one charge, in r²SCAN at the searches' cutoff, in our DFT code, 2 runs (111 atoms): 84 to 118 s each on one H100.", "a stretch of the search for hops, in r²SCAN at the searches' cutoff, in our DFT code, 4 runs (111 atoms): 380 to 2,983 s each on one H100.", "searches for saddles and their ends with a learned potential, and not DFT, 4 runs (111 atoms): 523 to 663 s each on one shared H100.", "saddles from proposed paths, in r²SCAN at the searches' cutoff, in our DFT code, 2 runs (111 atoms): 219 to 381 s each on one H100.", "bands that could complete a lower chain, in r²SCAN at the searches' cutoff, in our DFT code, 2 runs (111 atoms): 30 to 66 s each on one H100.", "single points in r²SCAN, with the search for lower states, in our DFT code, 6 runs (110 to 111 atoms): 526 to 1,634 s each on 8 vCPUs (AMD EPYC 9755).", "single points in r²SCAN, then r²SCAN+rVV10, then PBEsol, with the search for lower states, in our DFT code, 6 runs (111 atoms): 260 to 483 s each on 8 vCPUs (AMD EPYC 9755).", "single points in HSE06, then DD-PBE0, with the search for lower states, in our DFT code, 6 runs (111 atoms): 32 to 41 s each on one H100.", "relaxations of the film with the guest taken out, in r²SCAN at the searches' cutoff, in our DFT code, 2 runs (110 atoms): 222 to 240 s each on 4 vCPUs (AMD EPYC 9755)."]}